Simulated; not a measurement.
{"formula": "HfTcCoSn", "space_group": "F-43m", "property": "Mössbauer parameters", "of": {"nucleus": "119Sn"}, "method": {"name": "r²SCAN", "program": "dft", "known_error": "In our tests its isomer shifts missed 27 measured ones by 0.12 mm/s on average, and its splittings were typically a quarter off, and too large for tin(II)."}, "notes": ["The parameters are for atoms at rest. Velocities are for the γ ray of 23.87 keV. The splitting has the sign of eQVzz, for the excited level's tabulated quadrupole moment Q of −132 mb (Stone, IAEA, INDC(NDS)-0833, 2021).", "The hyperfine field rests on the calculated magnetic order, leaves out its orbital and dipolar parts, and isn't given as a value. At Sb in Pd₂MnSb it was 15% too large (Phys. Rev. C 13, OSTI 7362589).", "The isomer shift is against CaSnO₃ or SnO₂, from the density at the nucleus by a straight line that is fitted to the measured shifts of 27 sites. How well it ranks similar crystals hasn't been tested.", "Spin–orbit coupling is left out, which can move the gradients at and beside Hf and Sn. In our tests it moved some heavy elements' by next to nothing, and Bi's in Bi₂Se₃ by over half.", "The gradients are those of the magnetic state, whose order, uneven filling of the orbitals or slight distortion can give a site a gradient or an asymmetry that the structure's symmetry forbids.", "The remaining notes are on the crystal's structure and ground state.", "r²SCAN puts the magnetic metals Cr, Fe and Co too low in energy beside many of their compounds, so one that has been made can seem unstable, most of all where that element is among its competing phases. r²SCAN puts grey tin, the reference for Sn, about 0.1 eV per atom too far below white tin, the metal (against the real difference in Mehl et al., arXiv:2010.07168). So a metal's formation energy can be about 0.1 eV too high for each Sn atom, as our fit to measured intermetallics also finds, with a wide scatter. That changes its energy above the hull only where elemental Sn is a competing phase."], "caution": "The crystal's structure or ground state is in some doubt; see the notes after the results.", "values": {"sites": {"Sn": {"isomer_shift_mm_per_s": 1.2, "quadrupole_splitting_mm_per_s": 0.0, "Vzz_1e21_V_per_m2": -0.054, "asymmetry": 0, "Vzz_axis": "along ⟨111⟩ (along its bonds to Co and Tc)", "contact_hyperfine_field_T": null}}}, "structure": {"cell": {"a": 6.347}, "sites": [["Hf", "4a", 0, 0, 0], ["Tc", "4c", 0.25, 0.25, 0.25], ["Co", "4d", 0.75, 0.75, 0.75], ["Sn", "4b", 0.5, 0.5, 0.5]], "relaxed_in": "r²SCAN", "starting_structure": "a calculated one from the Open Quantum Materials Database"}, "ground_state": {"method": "r²SCAN", "program": "dft", "energy_above_hull_meV_per_atom": 71, "magnetic_order": "antiferromagnetic"}, "notes_on_the_results": {"notes": ["At Sn the calculation gives a contact hyperfine field of size 6.3 T.", "By Löwdin's projections, Sn's valence shell holds 1.24 s and 2.99 p electrons, of which the p orbital along the axis of Vzz holds 1.00 electrons, and the two across it 1.00 each on average. These counts move charge from anions to cations, so they compare only between sites with like neighbours, and to about 0.03 electron. In our tests an imbalance of under 0.2 electron followed the gradient poorly. In a few test crystals an s electron was worth about +3.6 mm/s of shift, and a p electron −0.4.", "The structure's symmetry would allow no gradient at Sn, but the magnetic order, or a distortion too slight to be shown, breaks that symmetry.", "The remaining notes are on the crystal's structure and ground state.", "Only some starts reach its moments, and DFT often gives such a metal moments that the real one lacks, so this one's may not be real."]}, "run_times": {"this_property": ["r²SCAN single point with electric field gradients, 2 runs (8 atoms, spin-polarised): 89 s (1,372 k-points) and 2.0 min (2,916 k-points) on 16 vCPUs (Intel Xeon).", "r²SCAN single point (8 atoms, 1,728 k-points, spin-polarised): 94 s on 16 vCPUs (Intel Xeon).", "Together these used 82 vCPU-minutes."]}}